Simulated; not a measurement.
{"formula": "La3SiSb", "space_group": "Cmmm", "property": "magnetic ground state among collinear orders", "method": {"name": "r²SCAN+rVV10", "program": "dft", "known_error": "On metals with no moment on V to Ni or in an f shell in our tests, it told rightly whether a magnet has a net moment or is an antiferromagnet in 4 of 7, gave moments to 7 of 18 that have no magnetic order, and made weak magnets' moments several times too large. Its competing phases and elements may have used any of our builds. Put on one zero, their energies agreed within 0.13 meV per atom in nine of ten, but about one magnetic run in fifty ended in another state."}, "notes": ["The values leave out spin–orbit coupling."], "values": {"magnetic_order": "none", "kind_of_order_is_decided_in_this_method": true, "net_moment_μB_per_formula_unit": 0.0}, "structure": {"cell": {"a": 12.011, "b": 11.971, "c": 4.276}, "sites": [["La", "4e", 0.25, 0.25, 0], ["La", "4h", 0.1615, 0, 0.5], ["La", "4j", 0, 0.3633, 0.5], ["Si", "4g", 0.346, 0, 0], ["Sb", "4i", 0, 0.1529, 0]], "relaxed_in": "r²SCAN+rVV10", "starting_structure": "a calculated one, made by putting other elements into a structure from the Materials Project or the Crystallography Open Database and relaxing it with the learned potential PET-OMat"}, "ground_state": {"method": "r²SCAN+rVV10", "program": "dft", "energy_above_hull_meV_per_atom": 35}, "notes_on_the_results": {"notes": ["No lower state came from starting with parallel or opposed spins. The first, coarse run had moments, which died in the relaxation."]}}